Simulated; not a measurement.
{"step": "NH3* + I* → NH2* + HI*", "face": "η₂-CuAl(001)", "about": "Part of a network of reactions for the thermal atomic layer deposition of CuAl on itself. The slab was cut from the crystal at rev-vdW-DF2's lattice (a = 12.064, b = 4.085, c = 6.914 Å), and is 11.3 Å thick, with its lowest 70% of atoms held and Al and Cu outermost. That cell is monoclinic, with β = 124.9°. In rev-vdW-DF2 it had the lowest surface energy of 43 endings of 6 low-index faces that aren't polar, each in its smallest cell, at chemical potentials midway between those of the film's equilibria with its two neighbouring solids. In rev-vdW-DF2's tests of this slab with Cl, CO and an adatom, a finer k-mesh than the energies' moved an energy of adsorption by up to 0.02 eV (1.6%), a wider cell (where the site was the same) by 0.01 eV (1.1%), and more held layers by 0.05 eV (3.6%), where the percentages are of those energies' mean size. The film is taken to be this form of the crystal, though it may grow in another, or be amorphous.", "method": "Plane-wave PAW DFT in our DFT code. rev-vdW-DF2 made the structures and vibrations, from starts that learned potentials proposed, and r²SCAN+rVV10, optB88-vdW and RPBE are single points on those structures. optB88-vdW is close kin to rev-vdW-DF2, so their agreement shows little, and RPBE has no dispersion, so it binds large fragments too weakly. A star marks what is adsorbed. Each fragment is alone in its cell on a clean face, where a film that grows is crowded and rough. Energies are electronic, with no zero-point energy unless they say so. The slab is Al60Cu55, with its lowest 80 atoms held, in a cell of 1.23 nm² by 27.5 Å, with a dipole correction. Its k-mesh is 2×2 shifted for structures and 3×3 shifted for energies, which are extrapolated from a Gaussian smearing of 0.2 eV. Each energy had a search for lower electronic states. rev-vdW-DF2's also tested for a magnet, and the other methods have spin only where it found one. Wavenumbers are with the slab held still, so by the reduced mass the stretch of a bond to one of its atoms is too low, by up to about half where that atom is much the lighter. Reactants and products are each at their lowest found, and apart, from runs that aren't among those timed here. Atoms count as bonded within 1.22 times the sum of their covalent radii plus 0.1 Å, and hollows of different stacking aren't told apart.", "search": "The learned potential PET-MAD began 18 scans and 40 guesses with the bonds half made, and refined the lowest, which it also tried at 24 other places. Another learned potential climbed from 32 copies of the lowest tops. DFT tried 2 of the lowest paths, and a lower one may exist. Moves between sites and conformers are taken to be faster than the step. One calculator jumped between all these structures, which is the likely cause of any warning on its trajectory's energy.", "known_errors": ["Against 15 barriers of small molecules on Ru, Rh, Ir and NiAl, derived from measurements (three are those of functionals that match molecular beams, one of them RPBE), the mean absolute error was 0.41 eV (46% of the mean size) in rev-vdW-DF2, 0.50 (55%) in r²SCAN+rVV10, 0.35 (39%) in optB88-vdW and 0.16 (18%) in RPBE. On average rev-vdW-DF2 put the 7 from the gas 0.56 eV (77%) too low, the 5 splittings on the surface 0.29 eV (31%) too low and the 3 recombinations 0.28 eV (22%) too high. In rev-vdW-DF2, 29 differences between them of over 0.2 eV (0.87 on average) were 58% off, and 86% had the right sign. So rev-vdW-DF2 missed our pass mark (0.2 eV and 25%, with differences under 50% off and 85% right in sign). RPBE met it. Trends between faces are barely tested. No measured case had a halogen, a precursor or a large ligand, or was on Mo or a silicide.", "A random 162 steps were searched again on PET-MAD alone, about three times as hard and from another seed. In rev-vdW-DF2 its top was over 0.1 eV lower (about 14% of a typical barrier) in 24, and that much higher in 11. Only 10 of the lower ones were converged saddles that lead to the products, and those were at most 0.5 eV lower.", "As a test of the program alone, VASP made r²SCAN+rVV10 single points on the same structures for 1099 steps of smaller fragments without spin. Its barriers differed from our DFT code's by a mean 0.004 eV (0.6% of their mean size), and by at most 0.03."], "outcome": "The top is a saddle that was converged on DFT's forces, with a negative curvature along its mode. DFT relaxations from its two sides gave the structures before and after it. Those could stop at 0.05 eV/Å, so either may be a shelf and no true minimum.", "top_above_the_reactants_eV": {"rev-vdW-DF2": 2.0, "r²SCAN+rVV10": 2.13, "optB88-vdW": 1.94, "RPBE": 1.9, "range": "0.23 eV, 12% of their mean size (0.19 eV without RPBE)"}, "reaction_energy_eV": {"rev-vdW-DF2": 1.38, "r²SCAN+rVV10": 1.57, "optB88-vdW": 1.34, "RPBE": 1.44, "range": "0.23 eV, 16% of their mean size (0.23 eV without RPBE)", "signs": "agree"}, "rates": {"about": "By transition-state theory, at kT/h over the highest in free energy of the top and the two sides, with no tunnelling, diffusion or count of equivalent paths. Where two fragments meet, a constant is per site, and is to be multiplied by both coverages. The adsorbate's atoms vibrate harmonically on a rigid slab, with imaginary modes and those under 50 cm⁻¹ raised to that, which understates the entropy of what is loosely bound.", "°C": [200, 300, 400], "forward": {"rev-vdW-DF2_zero_point_change_to_the_top_eV": -0.23, "rev-vdW-DF2_prefactor_over_the_top_at_300_°C_per_s": "2.9e+13", "log10_rate_constant_per_s": {"rev-vdW-DF2": [-5.4, -2.0, 0.4], "r²SCAN+rVV10": [-6.9, -3.2, -0.7], "optB88-vdW": [-4.9, -1.6, 0.8], "RPBE": [-4.4, -1.2, 1.1], "range": [2.5, 2.0, 1.8], "range_without_RPBE": [2.0, 1.6, 1.5]}}, "backward": {"rev-vdW-DF2_zero_point_change_to_the_top_eV": -0.07, "rev-vdW-DF2_prefactor_over_the_top_at_300_°C_per_s": "5.6e+13", "log10_rate_constant_per_s": {"rev-vdW-DF2": [7.9, 9.0, 9.8], "r²SCAN+rVV10": [8.4, 9.4, 10.1], "optB88-vdW": [8.0, 9.1, 9.9], "RPBE": [9.5, 10.3, 10.9], "range": [1.6, 1.3, 1.1], "range_without_RPBE": [0.5, 0.4, 0.3]}}}, "in_rev-vdW-DF2": {"apart": {"NH3*": "N to 1 Al", "I*": "I to 2 Al", "HI*": "I to 1 Al", "NH2*": "N to 2 Al"}, "along_the_path": {"before": {"eV_against_the_top_on_the_structures_mesh": -2.13, "parting_N1–H2_Å": 1.04, "forming_H2–I5_Å": 2.51, "bonded": "N to 1 Al; I to 1 Al"}, "top": {"eV_against_the_top_on_the_structures_mesh": 0.0, "parting_N1–H2_Å": 2.74, "forming_H2–I5_Å": 1.66, "bonded": "N to 1 Al"}, "after": {"eV_against_the_top_on_the_structures_mesh": -0.07, "parting_N1–H2_Å": 3.7, "forming_H2–I5_Å": 1.74, "bonded": "N to 1 Al"}}, "at_the_top": {"bonds_to_the_slab_Å": {"N1–Al(s)": [1.82]}, "own_bonds_Å": {"N1–H3": 1.02, "N1–H4": 1.02, "H2–I5": 1.66}, "bader_charge_e": -0.85, "bader_charges_e": {"N1": -1.47, "H2": -0.04, "H3": 0.34, "H4": 0.34, "I5": -0.03}, "work_function_eV": {"clean": 4.09, "with_it": 4.23}, "largest_move_of_a_slab_atom_Å": 0.37, "wavenumbers_cm-1": "365i 9 20 29 77 116 178 280 373 566 635 1501 1890 3415 3503", "structure_Å": "N1 0.00 0.00 2.02; H2 1.41 2.35 2.19; H3 -0.76 0.32 2.62; H4 0.73 -0.39 2.61; I5 1.87 2.99 3.66; Al(s) -0.32 -0.63 0.34"}}, "notes_on_the_results": {"doubts": ["The minimum just before the top, with the reactants side by side, lies 0.12 eV below them apart, so the barrier from there is that much higher."]}, "run_times": ["a search for a fragment's poses with the learned potential PET-MAD (119 atoms): 236 s on 16 vCPUs (AMD EPYC).", "a search for a step's saddles with the learned potential PET-MAD (120 atoms): 3,029 s on 16 vCPUs (AMD EPYC).", "rev-vdW-DF2 search for a saddle and its ends in our DFT code, with the learned potential PET-MAD choosing the steps, 2 runs (120 atoms): 730 to 1,852 s each on 16 vCPUs (AMD EPYC, Intel Xeon).", "rev-vdW-DF2 relaxation of a slab in our DFT code (115 atoms): 109 s on 16 vCPUs (Intel Xeon).", "rev-vdW-DF2 single point on a slab in our DFT code, with a search for lower electronic states, 3 runs (115 to 120 atoms): 61 to 696 s each on 16 vCPUs (AMD EPYC, Intel Xeon).", "r²SCAN+rVV10 single point on a slab in our DFT code, with a search for lower electronic states, 2 runs (115 to 120 atoms): 171 to 224 s each on 16 vCPUs (AMD EPYC).", "optB88-vdW single point on a slab in our DFT code, with a search for lower electronic states, 2 runs (115 to 120 atoms): 249 to 266 s each on 16 vCPUs (Intel Xeon).", "RPBE single point on a slab in our DFT code, with a search for lower electronic states, 2 runs (115 to 120 atoms): 43 to 77 s each on 16 vCPUs (AMD EPYC).", "searches for saddles and their ends with a learned potential, and not DFT (120 atoms): 33 s on one shared H100.", "rev-vdW-DF2 force constants of an adsorbate by finite differences in our DFT code (120 atoms): 613 s on 16 vCPUs (AMD EPYC)."]}